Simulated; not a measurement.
{"formula": "C5H9ErN2O8", "space_group": "C222_1", "property": "Pockels effect", "method": {"name": "r²SCAN perturbation theory for χ⁽²⁾, the Raman tensors and the Born charges, and r²SCAN+rVV10 finite displacements for the vibrations at Γ, in a clamped cell at 0 K and at low optical frequency", "program": "Our DFT code, with our own scripts for combining those by Veithen, Gonze and Ghosez's formula", "known_error": "The error of these figures isn't known, since our tests against measurement counted no such run."}, "notes": ["The groups that contain hydrogen are held in one orientation here. In a real crystal such groups often turn or are disordered, which can average their share of the effect away.", "The remaining notes are on the crystal's structure and ground state.", "Er is calculated as trivalent, with its 4f electrons held in the core, so their moment and levels are left out. Its PAW file is pslibrary's, regenerated with an added f projector that was set by agreement with VASP.", "The gap in r²SCAN+rVV10 is usually too narrow, but the 4f levels that are left out, above all Pr's and Tb's, can really lie inside a wide gap, and make the real one narrower still."], "caution": "Some of these results are doubtful; see the notes after them.", "values": {"largest_r_pm_per_V": null, "largest_n3r_pm_per_V": null, "largest_n3r_over_the_permittivity_along_the_field_pm_per_V": null}, "structure": {"cell": {"a": 6.579, "b": 18.25, "c": 8.317}, "sites": [["N", "8c", 0.1413, 0.0603, 0.1664], ["H", "4a", 0.7463, 0, 0], ["H", "4b", 0, 0.1532, 0.25], ["H", "4b", 0, 0.8117, 0.25], ["H", "8c", 0.16, 0.0048, 0.1725], ["H", "8c", 0.2034, 0.2092, 0.4449], ["H", "8c", 0.2388, 0.0913, 0.0997], ["Er", "4b", 0, 0.3567, 0.25], ["C", "4a", 0.5785, 0, 0], ["C", "4b", 0, 0.0935, 0.25], ["C", "4b", 0, 0.872, 0.25], ["C", "8c", 0.2322, 0.2558, 0.5265], ["O", "8c", 0.0128, 0.4492, 0.429], ["O", "8c", 0.1664, 0.0959, 0.727], ["O", "8c", 0.1735, 0.318, 0.4821], ["O", "8c", 0.1777, 0.2566, 0.1567]], "relaxed_in": "r²SCAN+rVV10", "starting_structure": "a measured one from the Crystallography Open Database"}, "ground_state": {"method": "r²SCAN+rVV10", "program": "our DFT code", "energy_above_hull_meV_per_atom": 123, "magnetic_order_without_4f_moments": "none"}, "notes_on_the_results": {"notes": ["This run failed a check, so its figures are only in these notes, as calculated, and aren't given as values. The polar vibrations' springs are so weak, above all that of the one at 79 cm⁻¹, that an error of 0.06 eV/Å² in the force constants could change the result by more than a quarter. That vibration's kinetic energy is 35% N, 33% O and 22% C.", "The electrons' response keeps r²SCAN's own gap, which is about 5.1 eV on its k-mesh, though a mesh can miss the band edges. The cell is clamped, as above its acoustic resonances, so the part that a piezoelectric strain adds is left out.", "r in pm/V, with its electrons' and its ions' parts in brackets, and x, y and z along a, b and c: r₆₃ = −2.92 (−0.18, −2.74), r₅₂ = −0.32 (−0.20, −0.12), r₄₁ = +0.10 (−0.19, +0.29), and symmetry gives the rest.", "The largest coefficient for any polarisation of the light and direction of the field is 2.92 pm/V, for light polarised at θ = 90° from z and φ = 45° from x, and a field along c. The clamped permittivity along that field is 5.53.", "Of that coefficient, taken as positive, the electrons give +0.18 pm/V and the ions +2.74. The ions' largest parts come from the vibrations at 82 cm⁻¹ (+0.65 pm/V, with its kinetic energy 53% on O, 21% on C and 11% on Er) and 79 cm⁻¹ (+0.62 pm/V, with 35% on N, 33% on O and 22% on C). An assumed error of 0.06 eV/Å² in the force constants could change the largest r by about 1.16 pm/V.", "The electrons' refractive index n at low frequency is 1.580 for light polarised along a, 1.617 along b and 1.545 along c. A field E changes the refractive index n by −n³rE/2.", "The product n³r reaches 11.9 pm/V, for about the same light and field as r.", "The ratio of n³r to the clamped permittivity along the field reaches 2.15 pm/V, for about the same light and field as r."]}, "run_times": {"this_property": ["Our DFT code, r²SCAN DFPT Raman tensors and χ⁽²⁾ with their ground state (50 atoms, 6 k-points, 96-point k-mesh for the field's response in a reduced basis): 27 min on 16 vCPUs (Intel Xeon).", "Our DFT code, r²SCAN+rVV10 finite-difference Γ-point phonons with their ground state (50 atoms, 24 k-points): 74 min on 16 vCPUs (Intel Xeon).", "Our DFT code, r²SCAN DFPT permittivity and Born charges with their ground state (50 atoms, 24 k-points): 3.1 min on 16 vCPUs (Intel Xeon).", "Together these used 28 vCPU-hours."]}}